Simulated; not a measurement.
{"film": "amorphous InGaZnO₄ (cooled at 3 K/ps)", "defect": "one added H", "method": "Plane-wave PAW DFT in VASP 6.6.1, with the potentials In_d, Ga_d_GW, Zn, O and H, at 450 eV, in a periodic amorphous cell of about 72 metal atoms, made self-consistent at the one k-point (¼, ¼, ¼). Each run begins with a rough one in PBEsol, which in a charged cell gives a BRMIX warning, as it starts from neutral atoms. Every run is a single point at a structure that r²SCAN relaxed in our DFT code, in a cell that a learned potential had quenched. A defect's structure is a minimum from a search about one site. It needn't be the lowest there, nor its charge the stable one. The cell has one defect for about 100 O, and a uniform background cancels any charge. Its O are matched to the perfect film's by the least movement, which also names any vacant site, and a distance from the defect is from the nearest of that site and its H. r²SCAN and LAK are meta-GGAs, and HSE06 is a screened hybrid. A shift is a core electron's binding energy, as XPS sees it, less its element's mean in the perfect cell. An initial-state shift has no hole, and is that of the depth of r²SCAN's 1s level, for the metals too. A shift with the hole comes from the cost in total energy of taking an electron from one atom's O 1s, In 3d, Ga 2p or Zn 2p shell and out of the cell, while the valence electrons relax, without spin, and the atoms and the other core electrons are held. That cost less the 1s level's depth is set against its mean over eight O, or two atoms of that metal, drawn at random from the perfect cell, and the difference is added to the initial-state shift. A defect's cell is aligned with the perfect one on the levels of the half of the atoms that lie furthest from the defect. The atoms described are any hydroxyl's O, the nearest metal to any H on metal and, where electrons are trapped, the nearby metal or pair of metals whose spheres gain most s electrons in r²SCAN. Beside an H, those must also match the metals that hold the electrons in our DFT code. If that leaves no O or no metal, the most changed one is added, which is that within 4 Å whose 1s level the defect moves most, up or down. In, Ga and Zn count as bonded to O within 2.65, 2.35 and 2.5 Å, and to H within 2.45, 2.2 and 2.25, and H to O within 1.3.", "film's_making": "The film is modelled by 8 cubic, periodic and stoichiometric cells of 168 atoms, with no surface and no hydrogen of their own. A learned potential cooled each from a melt, at 3 K/ps from 1,900 to 700 K, at no pressure. r²SCAN relaxed the cells to zero pressure, though a cube keeps a shear stress of about 1 GPa, and aged them: it put a vacancy (neutral, and +2) or a proton at each O, or a hydride beside each metal atom, relaxed, undid that and relaxed again, and kept any form that was over 0.04 eV lower with no O–O or metal–metal bond. A wider search can still find lower ones. A sputtered or ALD film isn't made so, and its structure may differ.", "known_errors": "An initial-state shift can have the wrong sign beside a defect: in our first 450 or so defects, r²SCAN's hole added 0.4 to 1.0 eV at a hydroxyl, and took 0.3 to 1.0 eV from a metal with trapped electrons, 0.2 ± 0.1 from a hydride's metal and 0.1 ± 0.2 from an O beside a vacancy. Beside a charged defect that was alone, with no free carriers, the shifts would be roughly 0.2 eV higher for each positive charge and lower for each negative one, which can be 100% of them, and that isn't added. The few drawn atoms leave the zero of the shifts with a hole unsure by about 0.04 eV, or 8% of a shift of 0.5 eV. In five defects' cells, a cutoff of 600 eV or four k-points moved r²SCAN's shifts by at most 0.01 eV, or 2% of their mean size. Between gases, such shifts were within about 5% of those of PySCF with all electrons, though each metal had only two or three gases. No larger cell was tried, and no second code has repeated a film.", "lab_check": "Against hydroxyls' measured O 1s shifts in eight crystalline hydroxides and oxyhydroxides, r²SCAN's were 14% (0.16 eV) off on average, mostly too small, which passes our bar of 25%. LAK's and HSE06's were 12% off. In amorphous InGaZnO₄, ZnGa₂O₄ and ZnAl₂O₄, seven separations of O 1s from a metal's line, less the same in that metal's own oxide, were 92% (0.23 eV) off in r²SCAN, which misses that bar, though the sources themselves scatter by 0.1 to 0.3 eV. The shifts of metal–metal bonds in GaSe and InSe had the right sign and were 33% too small, but are too few for a test. No shift at a vacancy or a hydride was checked.", "series": "XPS shifts: added H atoms in amorphous InGaZnO₄ (cooled at 3 K/ps)", "cell": {"name": "cell 7, site 81", "atoms_with_no_defect": "In24 Ga24 Zn24 O96", "side_Å": 12.9, "film's_density_g/cm³": 5.88}, "charge": "−1", "hydrogen_is": "H on metal", "atoms_within_4_Å_of_the_defect_or_described_below,_by_their_numbers_in_this_cell,_xyz_in_Å": "H 168: 0.00 0.00 0.00; Ga 27: 1.38 0.83 -0.24; In 21: 0.18 -1.46 -1.54; O 135: 2.12 -0.52 -1.33; Zn 69: -2.48 -0.06 -0.86; O 161: -1.81 -1.92 -0.49; O 117: 0.82 2.24 -1.27; O 81: -1.24 0.04 -2.45; O 84: 1.37 -1.44 1.91; O 164: 2.35 1.27 1.24; O 106: -2.59 1.45 0.28; O 125: -1.10 0.38 2.78; Zn 64: -0.36 -1.41 2.88; Zn 59: -0.63 1.98 -2.57; O 115: 0.92 -3.14 -0.50; Ga 31: -2.57 1.22 2.08; Zn 66: -0.77 -3.39 0.53; Ga 35: 2.47 -0.30 2.79; Zn 50: 2.30 -2.83 0.96", "about_this_form": ["This form came from a search for H on metal, which usually isn't the lowest at this charge: in r²SCAN a hydroxyl beside a metal–metal bond is often lower.", "The film doesn't go back once this defect is undone, so its changes include a lasting rearrangement."], "atoms": [{"line": "O 1s of atom 135", "is": "the most changed O within 4 Å", "neighbours_(and_how_many_O_each_metal_has)": "Ga at 1.88 Å (3 O), Ga at 1.89 Å (4 O), In at 2.16 Å (5 O)", "from_the_defect_Å": 2.55, "in_the_perfect_film": "Ga at 1.77 Å (4 O), In at 2.01 Å (5 O)", "moved_from_there_Å": 0.59, "initial-state_shift_in_r²SCAN_eV": 0.03, "of_which_the_change_from_the_perfect_film_eV": 0.62, "shift_with_the_hole_eV": {"r²SCAN": 0.0, "LAK": 0.03, "HSE06": 0.0}}, {"line": "Ga 2p of atom 27", "is": "the nearest metal to an H on metal", "neighbours": "O at 1.82, 1.84 and 1.88 Å; H at 1.63 Å; nearest metal In at 2.89 Å", "from_the_defect_Å": 1.63, "in_the_perfect_film": "O at 1.77, 1.82, 1.85 and 1.94 Å; nearest metal Ga at 2.89 Å", "moved_from_there_Å": 0.57, "initial-state_shift_in_r²SCAN_eV": 0.05, "of_which_the_change_from_the_perfect_film_eV": 0.28, "shift_with_the_hole_eV": {"r²SCAN": -0.09, "LAK": -0.09, "HSE06": -0.12}}], "other_atoms_within_4_Å": {"columns": "the atom (and its neighbours), its distance from the defect in Å, its initial-state shift in r²SCAN, and the change in that from the perfect film, in eV", "rows": ["In 21 (5 O and 1 H, was 5 O) 2.13 0.75 0.60", "Zn 69 (4 O) 2.63 0.31 0.36", "O 161 (InZn3, was InZn2) 2.68 0.10 0.36", "O 117 (Ga2Zn) 2.71 -0.08 -0.22", "O 81 (InGaZn2) 2.74 0.60 0.34", "O 84 (GaZn2) 2.76 -0.55 0.18", "O 164 (InGa3) 2.95 -0.10 0.14", "O 106 (GaZn2, was GaZn3) 2.98 -0.30 -0.32", "O 125 (GaZn2) 3.01 -0.24 0.05", "Zn 64 (4 O) 3.22 -0.48 0.15", "Zn 59 (4 O) 3.31 -0.27 0.04", "O 115 (In2Zn2) 3.31 0.12 0.20", "Ga 31 (4 O) 3.52 -0.52 -0.08", "Zn 66 (4 O) 3.52 0.11 0.13", "Ga 35 (5 O) 3.74 -0.26 0.12", "Zn 50 (4 O) 3.77 0.05 0.13"]}, "initial-state_shifts_in_r²SCAN_of_the_cell's_96_O": {"mean_change_from_the_perfect_film_of_the_9_within_4_Å_eV": 0.15, "greatest_eV": {"here": 1.01, "at_the_same_sites_in_the_perfect_film": 0.86}, "number_over_+0.8_eV": {"here": 2, "at_the_same_sites_in_the_perfect_film": 2}}, "rough_addition_to_the_shifts_beside_the_defect_if_it_were_alone,_with_no_background_or_free_carriers,_as_a_point_charge_in_the_film's_calculated_static_permittivity_eV": -0.2, "mean_seconds_for_one_hole_on_16_vCPUs,_with_the_last_two_starting_from_r²SCAN's_orbitals": {"the start in PBEsol": 288, "r²SCAN": 505, "LAK": 612, "HSE06": 3066}, "run_times": ["r²SCAN ground state, with core levels and field gradients, in VASP, 2 runs (168 to 169 atoms): 735 to 1,044 s each on 16 vCPUs (Intel Xeon).", "single points with a core hole in r²SCAN, then LAK, then HSE06, in VASP, 2 runs (169 atoms): 4,454 to 4,488 s each on 16 vCPUs (AMD EPYC).", "LAK ground state, with core levels and field gradients, in VASP (169 atoms): 807 s on 16 vCPUs (AMD EPYC).", "HSE06 ground state, with core levels and field gradients, in VASP (169 atoms): 2,849 s on 16 vCPUs (Intel Xeon)."]}